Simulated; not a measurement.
{"formula": "MgAl2S4", "space_group": "R-3m", "property": "point defect", "of": {"defect": "Al on S's site", "site": ["S", "6c", 0, 0, 0.1224]}, "method": {"name": "r²SCAN+rVV10 supercell at one k-point, searched from several starting structures in PBEsol, corrected for its size, and set against HSE06's band edges", "program": "VASP 6.6.1, with our DFT code for the band edges and the permittivity, and pydefect 0.10.1 for the correction"}, "notes": ["Charges from +3 to −3 were calculated, in a supercell of 49 atoms whose images lie 9.8 Å apart. There, at one mean-value k-point, away from Γ, VASP relaxed 22 defect structures with PBEsol, and then, with r²SCAN+rVV10, the best at each charge that the defect held. A relaxation stops, often at its first step in the second functional, once it is predicted to gain under 4 meV more in the first or 8 meV in the second, and that gain is counted. One that runs out of steps may have up to 50 meV left. The size correction (after Kumagai and Oba) uses a static permittivity of 5.8 to 8.6 by axis.", "The remaining notes are on the crystal's structure and ground state.", "The gap in r²SCAN+rVV10 is typically 20 to 30% too narrow, by our tests."], "caution": "Some of these results are doubtful; see the notes after them.", "values": {"host_band_gap_eV": 2.98, "stable_charges": null, "transition_levels": [{"charges": "+3/+1", "above_valence_band_eV": null, "below_conduction_band_eV": null}, {"charges": "+1/0", "above_valence_band_eV": null, "below_conduction_band_eV": null}, {"charges": "0/-1", "above_valence_band_eV": null, "below_conduction_band_eV": null}, {"charges": "-1/-3", "above_valence_band_eV": 2.66, "below_conduction_band_eV": 0.32}], "formation_energy_with_fermi_level_at_valence_band_top_eV": {"+3": null, "+2": null, "+1": null, "0": null, "-1": 4.91, "-2": 7.65, "-3": 10.22}, "formation_energy_with_fermi_level_in_mid_gap_eV": null, "growth_for_these_energies": {"favours_the_defect": "most", "chemical_potentials_from_elements_at_0_K_eV": {"Al": 0.0, "S": -2.1}, "in_equilibrium_with": ["the phases into which the crystal would decompose, in its place", "elemental Al", "solid Al₂S₃ from the Materials Project"]}, "opposite_growth": {"chemical_potentials_from_elements_at_0_K_eV": {"Al": -3.13, "S": -0.01}, "in_equilibrium_with": ["the phases into which the crystal would decompose, in its place", "solid Al₂S₃ from the Materials Project", "solid MgS from the Materials Project", "solid MgS₂ (structure by analogy)"], "adds_to_formation_energy_eV": 5.21}}, "structure": {"cell": {"a": 3.685, "c": 36.643}, "sites": [["Mg", "3a", 0, 0, 0], ["Al", "6c", 0, 0, 0.2369], ["S", "6c", 0, 0, 0.1224], ["S", "6c", 0, 0, 0.2957]], "relaxed_in": "r²SCAN+rVV10", "starting_structure": "a calculated one from the Materials Project"}, "ground_state": {"method": "r²SCAN+rVV10", "program": "our DFT code", "energy_above_hull_meV_per_atom": 38, "magnetic_order": "none"}, "notes_on_the_results": {"notes": ["Aligned by the mean electrostatic potential, HSE06's valence-band top lies 0.43 eV below r²SCAN+rVV10's, and its conduction-band bottom 0.10 eV above r²SCAN+rVV10's, whose gap is 2.45 eV with the supercell's settings. Unless it is said below, a deep level stays put while those edges move, so its depth changes by that edge's shift.", "A charge between +3 and +1 may be stable too. The level (0/−1) isn't settled: at a charge of 0, the search for a trapped electron found only one that has at most a quarter of its orbital on any one atom, and whose depth this method can't give. The charge of −1 may not be stable at all, since the state at a charge of 0 may lie lower. The level (−1/−3) takes more than one electron at once, but there the charge −2 lies 0.08 eV higher, so near that a negative U isn't shown.", "At a charge of −3, it has 4 Al at 2.49 to 2.82 Å, where S had 3 Al at 2.33 Å, and lies 0.7 Å off the site. At a charge of −1, it has 3 Al at 2.45 Å, where S had 3 Al at 2.33 Å. At a charge of +1, it has 2 S at 2.45 Å and 3 Al at 2.49 to 2.85 Å, where S had 3 Al at 2.33 Å, and lies 1.7 Å off the site, and 2 Al atoms have moved 1.6 Å away from the defect's site. At a charge of +3, it has 3 S at 2.26 to 2.42 Å and 1 Al at 2.42 Å, where S had 3 Al at 2.33 Å (of which 2 Al are now 3.43 to 3.61 Å away), and lies 2.0 Å off the site, and 2 Al atoms have moved 1.4 to 1.8 Å away from the defect's site.", "These energies put the crystal 10 meV per atom above its competing phases of other formulas, which is within the functional's error, so it is taken as level with them, which narrows the chemical potentials' range or fixes them.", "It didn't settle on every site, so a lower one may have been missed.", "Where this defect's charge is +3, +2 or +1, an atom has left its site, or a carrier lies some way off, so the defect has no clear centre. The size correction's point charge is then put at whichever of several places, among the defect's parts, makes the correction largest. One point charge describes so extended a defect only roughly, so those energies and their levels are less sure.", "A state at a charge of 0 isn't counted, since a carrier might trap itself more deeply. At a charge of 0 the search for a trapped electron found one that is bound, but only 15% of it lies on its leading atom.", "There is only a bound on the energy at a charge of 0, so the levels on either side aren't settled, and nor is the energy in mid-gap. A separate search, for the crystal's doping limits, found this defect lower at a charge of +3, +2 and +1, though perhaps on another site. So a stable charge or a level may be missing or wrong here.", "These numbers aren't settled, and are only for information. With the Fermi level at the valence-band top, the formation energy came out at 4.53 eV or less at a charge of 0. A bound isn't a run's energy, but that of the next charge with a weakly bound carrier added.", "With the Fermi level near enough to the valence-band top its energy may be below zero, and if so it would form until it had pushed the Fermi level back.", "The size correction reaches 1.7 eV, so the energy at a charge of −3 is less sure. No charge more positive than +3 was calculated, though it may reach one, so a level may be missing, and the formation energy too high. At a charge of +3 it has moved so far that it is really an interstitial beside a vacancy. Only the nearest neighbours are listed, so longer bonds may be left out. HSE06 often makes so wide a gap too narrow, by a few tenths of an eV or, in the widest, by over 2 eV, so levels may lie further from one edge or both than is given, and one just inside the true gap may be missed. The edges' error also passes into the formation energies of charged states, and of those with a shallow or localised carrier.", "At one or more charges, the potentials at the distant atoms, on which the correction for the supercell's size is aligned, disagree among themselves. So that correction is unusually uncertain there, and the values that it's likeliest to spoil aren't given.", "At some charges this defect may have a lower structure than the one that is described here, on this site or another. So the values that this is likeliest to change aren't given, and the others are for the structures that were found.", "The remaining notes are on the crystal's structure and ground state.", "The crystal lies 38 meV per atom above another structure of this formula, a measured one (COD 1536643) in space group Pnma."], "on_the_method": {"known_error": "This sort of defect wasn't checked systematically, but donors' levels deeper than 0.1 eV were 0.4 eV from measured ones on average, and anion vacancies' 0.6 eV; formation energies were 0.5 eV off for Schottky and Frenkel pairs, nearly all in halides, and a like calculation of neutral oxygen vacancies was 0.8 eV off."}}, "run_times": {"this_property": ["Our DFT code, r²SCAN single point, 2 runs (7 atoms): 4 s (100 k-points) and 5 s (256 k-points) on 4 vCPUs (AMD EPYC).", "Our DFT code, r²SCAN single point with band energies, 2 runs (7 atoms, 100 k-points): 4 s (bands at 19 k-points) and 5 s (bands at 59 k-points) on 4 vCPUs (AMD EPYC).", "Our DFT code, HSE06 single point with band energies (7 atoms, 100 k-points, bands at 2 k-points): 28 s on 16 vCPUs (AMD EPYC).", "Our DFT code, r²SCAN single point with band energies (7 atoms, 128 k-points, bands at 4 k-points): 8 s on 4 vCPUs (AMD EPYC).", "Our DFT code, r²SCAN DFPT Γ-point phonons, permittivity and Born charges with their ground state (7 atoms, 121 k-points, further k-points of its own for the field's response): 15 s on 16 vCPUs (AMD EPYC).", "pydefect, finite-size charge corrections, 33 runs: 2 to 4 s each on 4 vCPUs (AMD EPYC), summing to 79 s.", "Its runs, timed or not, include those on the perfect crystal, and any on an element, but not those behind its hull of competing phases."]}}